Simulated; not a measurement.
{"formula": "K2Fe(AsO4)2", "space_group": "P-3", "property": "refractive index and optical absorption", "method": {"name": "r²SCAN+U by independent particles, moved to HSE06's gap, without excitons, local fields, phonons or spin–orbit coupling", "program": "dft", "known_error": "We have no test on magnets, and in our tests on 54 other crystals with direct gaps over 1.2 eV, it missed the refractive index measured below the gap by 3% on average."}, "notes": ["The onsets share the error of HSE06's gap. In our tests on 44 magnetic insulators of 3d metals, HSE06 missed the measured gap, mostly an edge of absorption, by 0.7 eV on average, and was usually too wide.", "The remaining notes are on the crystal's structure and ground state.", "In our tests on oxides, the gap in r²SCAN with a U missed measured ones by 0.5 eV on average, and was about as often too wide as too narrow.", "r²SCAN+U can choose the wrong magnetic order, or give one to a crystal that really has none."], "caution": "Some of these results are doubtful; see the notes after them.", "structure": {"cell": {"a": 5.046, "c": 9.201}, "sites": [["K", "2d", "1/3", "2/3", 0.3562], ["Fe", "1a", 0, 0, 0], ["As", "2d", "1/3", "2/3", 0.8245], ["O", "2d", "1/3", "2/3", 0.6431], ["O", "6g", 0.0294, 0.3264, 0.8767]], "relaxed_in": "r²SCAN+U (U = 2.5 eV on Fe)", "starting_structure": "a calculated one, made by putting other elements into a structure from the Materials Project or the Crystallography Open Database and relaxing it with the learned potential PET-OMat"}, "values": {"refractive_index_at_long_wavelengths": 2.01, "electronic_permittivity": 4.05, "refractive_index_at_589_nm": 2.51, "refractive_index_at_589_nm_by_polarisation": {"across c": 2.78, "along c": 2.12}, "birefringence_at_long_wavelengths": 0.357, "birefringence_at_589_nm": 1.442, "abbe_number": null, "onset_of_direct_absorption_at_1_per_μm_eV": 1.67, "onset_above_band_gap_eV": 0.01, "onset_of_direct_absorption_at_10_per_μm_eV": 1.95, "direct_absorption_at_589_nm_per_μm": 14, "efficiency_of_an_ideal_solar_cell_0.5_μm_thick_by_direct_absorption_percent": 23.2}, "ground_state": {"method": "r²SCAN+U", "program": "dft", "energy_above_hull_meV_per_atom": 83, "magnetic_order": "antiferromagnetic"}, "notes_on_the_results": {"notes": ["Every transition is moved up by 1.04 eV, which makes the least direct gap 1.67 eV, as in HSE06. That is also its band gap, to within 0.02 eV.", "The transition across r²SCAN+U's least direct gap is forbidden or nearly so: its Kane energy 2|p|²/m is under 0.01 eV. No transition at that point up to 3.0 eV higher has a mean Kane energy of 1 eV.", "Some polarisation reaches 1 per μm at 1.67 eV, but from 1.74 to 1.89 eV none does, and only at 1.95 eV do they all. In between, the strongest absorption falls back to 0.00 per μm, at 1.84 eV.", "Up to 9 eV, the mean ε₂, smoothed by 0.1 eV, has 5 peaks, of which the lowest in energy and the most prominent are 3.5 at 2.1 eV, 2.4 at 4.1 eV, 1.8 at 4.9 eV and 1.7 at 8.3 eV.", "Light of 589 nm lies above the direct gap, so the index there is the real part of a complex one, which we haven't tested and which can change fast with the wavelength. The mean index doesn't rise from 656 nm to 486, where it is 2.65 and 2.02, so it has no Abbe number.", "The mean indices, the absorption, its onsets and the efficiency are from n and k averaged over the three principal polarisations, whose permittivities are the eigenvalues of the complex tensor. The electronic permittivity is the mean of those eigenvalues in the static limit, and so needn't be the mean index squared. At 589 nm the three polarisations have indices of 1.97, 2.17 and 3.39, and coefficients 4πk/λ of 4.7, 8.4 and 30 per μm. The calculated state has less symmetry than the space group, so the principal polarisations aren't those that the space group singles out, and this spectrum is that of one domain. A figure across c is from ε averaged over that plane. The onsets that are given for single polarisations are for linear ones, which needn't be these. Where the polarisations differ much, a real film or powder can be far from their mean, depending on its grains' size and orientation.", "Sunlight (AM1.5G) offers 23.7 mA/cm² above the band gap of 1.66 eV, of which a film 500 nm thick on a mirror, with no reflection at its front, absorbs 18.6. With only the radiative loss of a perfect absorber with that gap, a film's efficiency would be 23.2%. That is as uncertain as the absorption near the edge.", "The shift exceeds the gap that it corrects, so the strength of the absorption near the edge is uncertain. Where that absorption is strong, the index is uncertain too, even at long wavelengths. In a magnet one shift for all transitions is crude, and those within an ion's own shell, which colour many such crystals, are missing. Its magnetic order, with its orbitals, has less symmetry than the given structure, and so adds to any difference between polarisations. Domains, or warmth, would average that part out.", "The order of its spins splits polarisations that the given structure makes alike, so the spread of the onsets is unsure, and the birefringence may owe something to that order.", "A weaker band lies below the main absorption, and the onset at 1 per μm may be either's.", "The remaining notes are on the crystal's structure and ground state.", "A distortion to a lower symmetry strains the crystal by up to 2.5% and shifts atoms by up to 0.09 Å, which is averaged out in the structure that is given."]}, "run_times": {"this_property": ["HSE06 single point with band energies (26 atoms, 20 k-points, bands at 10 k-points, spin-polarised): 2.4 min on 16 vCPUs (Intel Xeon).", "r²SCAN+U single point with independent-particle optics (26 atoms, 112 k-points, 56-point k-mesh for the optics, 206 bands, k·p interpolation between the k-points, spin-polarised): 2.4 min on 16 vCPUs (Intel Xeon).", "r²SCAN+U single point with independent-particle optics (26 atoms, 112 k-points, 1 k-point for the optics, 45 empty bands, spin-polarised): 32 s on 16 vCPUs (AMD EPYC).", "Together these used 85 vCPU-minutes."]}}